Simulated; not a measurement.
{"formula": "Y3ONS2", "space_group": "C2/m", "property": "point defect", "of": {"defect": "N on S's site", "site": ["S", "4i", 0.2152, 0, 0.1519]}, "method": {"name": "HSE06 supercell at one k-point, with the atoms held where r²SCAN left them after a search in PBEsol, and corrected for its size", "program": "VASP 6.6.1, with our DFT code for the band gap and the permittivities, and pydefect 0.10.1 for the correction"}, "notes": ["Charges from +1 to −1 were calculated, in a supercell of 56 atoms whose images lie 9.5 Å apart. There, at one mean-value k-point, away from Γ, VASP relaxed nine defect structures with PBEsol, and then, with r²SCAN, the best at each charge that the defect held. A relaxation stops, often at its first step in the second functional, once it is predicted to gain under 4 meV more in the first or 8 meV in the second, and that gain is counted. One that runs out of steps may have up to 50 meV left. The size correction (after Kumagai and Oba) uses a static permittivity of 12.4 to 14.9 by axis. Of two sites it is on the one that is lowest at a charge of −1, by 0.54 eV in PBEsol. Its other charges were started only there, and on another site its levels may differ.", "Only the nearest neighbours are listed, so longer bonds may be left out.", "The remaining notes are on the crystal's structure and ground state.", "The gap in r²SCAN is typically 20 to 30% too narrow, by our tests."], "caution": "Some of these results are doubtful; see the notes after them.", "values": {"host_band_gap_eV": 3.24, "transition_levels": [{"charges": "0/-1", "above_valence_band_eV": 0.9, "below_conduction_band_eV": 2.33}]}, "structure": {"cell": {"a": 15.134, "b": 3.825, "c": 9.522, "beta": 99.54}, "sites": [["Y", "4i", 0.0524, 0, 0.2625], ["Y", "4i", 0.1967, 0, 0.672], ["Y", "4i", 0.3895, 0, 0.0555], ["O", "4i", 0.4599, 0, 0.8613], ["N", "4i", 0.0951, 0, 0.8055], ["S", "4i", 0.2152, 0, 0.1519], ["S", "4i", 0.3648, 0, 0.5302]], "relaxed_in": "r²SCAN", "starting_structure": "a calculated one, made by putting other elements into a structure from the Materials Project or the Crystallography Open Database and relaxing it with the learned potential PET-OMat"}, "ground_state": {"method": "r²SCAN", "program": "our DFT code", "energy_above_hull_meV_per_atom": 7, "magnetic_order": "none"}, "notes_on_the_results": {"notes": ["VASP then ran HSE06 on two of the defect's structures and on the perfect cell, with the atoms held. Those are the states that were stable in r²SCAN or might become so, and the hybrid hasn't tested any other charge. The valence-band top is the perfect cell's highest level, moved by r²SCAN's step from its k-point to the true top, and the gap of 3.2 eV is HSE06's by our DFT code.", "As the Fermi level rises through the gap, the defect's charge goes from 0 to −1. (0/−1) lies 0.90 eV above the valence-band top and 2.33 eV below the conduction-band bottom. No positive state was found to be stable in the gap.", "Counting from the valence-band top, the study from r²SCAN's energies, in the same gap, has (0/−1) at 0.91 eV.", "At a charge of −1, it has 4 Y at 2.23 to 3.03 Å and 2 O at 3.27 Å, where S had 6 Y at 2.74 to 3.01 Å and 2 O at 3.25 Å (of which 2 Y are now 3.30 Å away), and lies 0.4 Å off the site. At a charge of 0, with one unpaired electron and 72% of the atoms' spin on one N, it has 3 Y at 2.36 to 2.45 Å and 2 O at 3.25 Å, where S had 6 Y at 2.74 to 3.01 Å and 2 O at 3.25 Å (of which 3 Y are now 3.21 to 3.32 Å away), and lies 0.5 Å off the site.", "HSE06 often makes so wide a gap too narrow, by a few tenths of an eV or, in the widest, by over 2 eV, so levels may lie further from one edge or both than is given, and one just inside the true gap may be missed."], "on_the_method": {"known_error": "This sort of defect wasn't checked systematically, but donors' levels deeper than 0.1 eV were 0.3 eV from measured ones on average, and anion vacancies' 0.5 eV."}}, "run_times": {"this_property": ["Our DFT code, r²SCAN single point (14 atoms, 36 k-points): 8 s on 4 vCPUs (AMD EPYC).", "Our DFT code, HSE06 single point with band energies (14 atoms, 36 k-points, bands at 3 k-points): 80 s on 16 vCPUs (AMD EPYC).", "Our DFT code, r²SCAN single point with band energies (14 atoms, 81 k-points, bands at 4 k-points): 13 s on 4 vCPUs (AMD EPYC).", "Our DFT code, r²SCAN DFPT Γ-point phonons, permittivity and Born charges with their ground state (14 atoms, 60 k-points, further k-points of its own for the field's response): 60 s on 16 vCPUs (AMD EPYC).", "pydefect, finite-size charge corrections, 10 runs: 2 to 3 s each on 4 vCPUs, summing to 28 s.", "Its runs, timed or not, include those on the perfect crystal, and the semilocal search for the defect's structures."]}}